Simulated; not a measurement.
{"formula": "BiZnF6", "space_group": "P-31c", "property": "surface energy and work function", "of": {"face": "(1 0 -1 1)", "terminations": ["F, with F at 0.91 Å, F at 1.14 Å and Bi at 1.81 Å beneath it as cut", "F, with F at 1.20 Å, ZnF at 1.60 Å and Bi at 1.96 Å beneath it as cut"]}, "method": {"name": "r²SCAN on a slab", "program": "dft", "known_error": "In our r²SCAN tests on four faces of Fe and Ni, work functions were 0.25 to 1.0 eV too low, and Fe's mean surface energy matched measurement; other magnets' are untested."}, "notes": ["The slab was started in the crystal's magnetic order, and no other was tried at the face.", "The surface stress is rough: in our test on one face of a metal, it went from 0.8 to 1.9 N/m with the mesh and the thickness.", "The cut isn't flat, but goes round some atoms.", "The cut breaks 8.9 Zn–F (2.00 Å) bonds per nm², for the two new faces together.", "The slab's two sides differ, so its energy and stress are their means, and any pair of numbers is in the order of the terminations.", "The slab is bare and stoichiometric. A learned potential (PET-OMat) chose its cut and starting positions, from which r²SCAN relaxed it, with its middle held. A reconstruction may have been missed, and no other thickness was tried.", "The values leave out spin–orbit coupling.", "The remaining notes are on the crystal's structure and ground state.", "Without a U, r²SCAN can turn an insulating oxide or halide with moments into a metal.", "r²SCAN can give a metal moments that are too large, or that the real one lacks, and can choose the wrong order."], "caution": "Some of these results are doubtful; see the notes after them.", "structure": {"cell": {"a": 5.205, "c": 9.857}, "sites": [["Bi", "2b", 0, 0, 0], ["Zn", "2c", "1/3", "2/3", 0.25], ["F", "12i", 0.0352, 0.349, 0.1289]], "relaxed_in": "r²SCAN", "starting_structure": "a calculated one from the Alexandria database", "slab": {"atoms": 48, "thickness_A": 12.3, "surface_cell": {"a": 5.21, "b": 11.15, "gamma": 76.5}}}, "values": {"mean_surface_energy_J_per_m2": 0.32, "work_function_eV": [8.57, 8.34], "mean_tensile_surface_stress_averaged_over_directions_N_per_m": -0.2, "outer_atoms_move_out_from_slab_middle_A": [{"F": -0.16}, {"F": -0.1}]}, "ground_state": {"method": "r²SCAN", "program": "dft", "energy_above_hull_meV_per_atom": 61, "magnetic_order": "ferromagnetic", "kind_of_order_is_decided_in_this_method": false}, "notes_on_the_results": {"notes": ["Relaxing moves Zn atoms by up to 1.3 Å, so the values are of a face that has rearranged, and may no longer end as it was cut.", "The atoms of so soft a crystal can stay where the learned potential left them, with forces under the limit, so the outer atoms' moves are unsure.", "The remaining notes are on the crystal's structure and ground state.", "Another structure of this formula, one from the Materials Project in space group R-3, lies 8 meV per atom below the crystal.", "The magnetic order is undecided, since no order with opposed spins was tried.", "By the formula's charges, its Bi has a partly filled s shell, so in the real crystal those ions may split into two valences, and have no moments. In our tests the lowest forms of BaBiO₃, SrBiO₃ and BiO₂ had two Bi sites and no moments."]}, "run_times": {"this_property": ["The learned potential PET-OMat, first guess at the structure, which DFT may not use (16 atoms): 7 s on 4 vCPUs (AMD EPYC).", "The learned potential PET-OMat, screening and relaxations of candidate slabs, 3 runs (at most 96 atoms): from 2.1 min (1 face) to 9.5 min (14 faces) on 16 vCPUs, summing to 15 min.", "r²SCAN relaxation in a fixed cell, 4 runs (spin-polarised, cell with vacuum): from 67 s (32 atoms, 49 k-points, 8 steps) to 15 min (64 atoms, 28 k-points, 15 steps) on 16 vCPUs (Intel Xeon), summing to 27 min.", "r²SCAN single point, 12 runs (spin-polarised): from 39 s (16 atoms, 847 k-points) to 9.6 min (64 atoms, 66 k-points, cell with vacuum) on 16 vCPUs (Intel Xeon), summing to 47 min.", "Together these used 24 vCPU-hours.", "These runs were for 4 cuts of its faces together."]}}